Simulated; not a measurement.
{"formula": "V3MnRu4", "space_group": "Pmmm", "property": "electric field gradients and quadrupole couplings", "method": {"name": "r²SCAN", "program": "dft", "known_error": "In our tests on 74 crystals, none a known magnet or with a U, 83 quadrupole couplings lay typically 10% from the measured ones, but small ones can be far off, and in four salts with nearly degenerate d orbitals Fe's Mössbauer splittings were mostly 1.6 to 3 times too large."}, "notes": ["The gradients are for atoms at rest. Vzz is the tensor's principal value of largest size. A coupling is the size of eQVzz/h, for the isotope's tabulated quadrupole moment Q (Stone, IAEA, INDC(NDS)-0833, 2021). A site's number counts its element's sites in the structure's order.", "The gradients are those of the magnetic state, whose order, uneven filling of the orbitals or slight distortion can give a site a gradient or an asymmetry that the structure's symmetry forbids. Where it makes a site's atoms differ, the largest is given. An NQR line leaves out the hyperfine field of that order, which would split it.", "The remaining notes are on the crystal's structure and ground state.", "r²SCAN can give a metal moments that are too large, or that the real one lacks, and can choose the wrong order."], "caution": "Some of these results are doubtful; see the notes after them.", "structure": {"cell": {"a": 2.987, "b": 4.26, "c": 8.445}, "sites": [["V", "1a", 0, 0, 0], ["V", "2r", 0, 0.5, 0.2591], ["Mn", "1c", 0, 0, 0.5], ["Ru", "1f", 0.5, 0.5, 0], ["Ru", "1h", 0.5, 0.5, 0.5], ["Ru", "2s", 0.5, 0, 0.2373]], "relaxed_in": "r²SCAN", "starting_structure": "a calculated one from the Alexandria database"}, "values": {"sites": {"V1": {"Vzz_1e21_V_per_m2": 1.34, "asymmetry": 0.3, "Vzz_axis": "along b", "isotope": "51V", "quadrupole_coupling_size_MHz": 1.68, "highest_NQR_line_MHz": 0.358}, "V2": {"Vzz_1e21_V_per_m2": -0.59, "asymmetry": 0.0, "Vzz_axis": "along a", "isotope": "51V", "quadrupole_coupling_size_MHz": 0.743, "highest_NQR_line_MHz": 0.159}, "Mn": {"Vzz_1e21_V_per_m2": -1.61, "asymmetry": 0.49, "isotope": "55Mn", "quadrupole_coupling_size_MHz": 12.8, "highest_NQR_line_MHz": 3.69}, "Ru1": {"Vzz_1e21_V_per_m2": 2.27, "asymmetry": 0.75, "isotope": "101Ru", "quadrupole_coupling_size_MHz": 25.3, "highest_NQR_line_MHz": 6.97}, "Ru2": {"Vzz_1e21_V_per_m2": 4.92, "asymmetry": 0.03, "isotope": "101Ru", "quadrupole_coupling_size_MHz": 54.8, "highest_NQR_line_MHz": 16.4}, "Ru3": {"Vzz_1e21_V_per_m2": -0.8, "asymmetry": 0.37, "isotope": "101Ru", "quadrupole_coupling_size_MHz": 8.86, "highest_NQR_line_MHz": 2.59}}}, "ground_state": {"method": "r²SCAN", "program": "dft", "energy_above_hull_meV_per_atom": 26, "magnetic_order": "antiferromagnetic"}, "notes_on_the_results": {"notes": ["By Löwdin's projections, V1's d orbitals hold 3.80 electrons, and dxy + dx²−y² − (dxz + dyz)/2 − dz² is +0.03, with z along the axis of Vzz; V2's d orbitals hold 3.81 electrons, and dxy + dx²−y² − (dxz + dyz)/2 − dz² is −0.02, with z along the axis of Vzz. These counts move charge from anions to cations, so they compare only between sites with like neighbours, and to about 0.03 electron. A positive imbalance makes Vzz more positive, but uneven p orbitals, which aren't counted, often outweigh it.", "At Mn, Ru1, Ru2 and Ru3, a coarser mesh of k-points may change the gradient by up to a quarter, or by 0.04 × 10²¹ V/m² where it is small.", "The remaining notes are on the crystal's structure and ground state.", "The crystal lies 26 meV per atom above another structure of this formula, one built by analogy with a form of V₃Ru₄Si, in space group R-3m."]}, "run_times": {"this_property": ["r²SCAN single point with electric field gradients, 2 runs (16 atoms, spin-polarised): 26 s (396 k-points) and 52 s (864 k-points) on 16 vCPUs (Intel Xeon).", "r²SCAN single point (16 atoms, 384 k-points, spin-polarised): 36 s on 16 vCPUs (Intel Xeon).", "Together these used 30 vCPU-minutes."]}}